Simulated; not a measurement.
{"formula": "CaAsO3", "space_group": "Cmcm", "property": "band gap", "method": {"name": "HSE06, without phonons or spin–orbit coupling", "program": "dft", "known_error": "In our tests HSE06 closed several narrow gaps, of up to 0.3 eV, and an optical one of 0.75 eV. A zero can also be false where the real crystal has a lower symmetry."}, "notes": ["The calculation keeps the crystal's symmetry, so it could miss a gap that needs orbitals or charges to order, or atoms to pair."], "caution": "The crystal's structure or ground state is in some doubt; see the notes after the results.", "structure": {"cell": {"a": 3.57, "b": 12.824, "c": 5.79}, "sites": [["Ca", "4c", 0, 0.1725, 0.25], ["As", "4c", 0, 0.4265, 0.25], ["O", "4c", 0, 0.9795, 0.25], ["O", "8f", 0, 0.3401, 0.0212]], "relaxed_in": "r²SCAN", "starting_structure": "a calculated one from the Alexandria database"}, "values": {"band_gap_eV": 0.0}, "ground_state": {"method": "r²SCAN", "program": "dft", "energy_above_hull_meV_per_atom": 120, "band_gap_eV": 0.0, "magnetic_order": "none"}, "notes_on_the_results": {"notes": ["The remaining notes are on the crystal's structure and ground state.", "The crystal lies 120 meV per atom above another structure of this formula, one built by analogy with a form of MgGeO₃, in space group P-1."]}, "run_times": {"this_property": ["HSE06 single point with band energies (10 atoms, 144 k-points, bands at 8 k-points): 19 s on 16 vCPUs (AMD EPYC)."]}}